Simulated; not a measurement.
{"formula": "K3MnCl7", "space_group": "P4/mbm", "property": "refractive index and optical absorption", "method": {"name": "r²SCAN+U+rVV10 by independent particles, moved to HSE06's gap, without excitons, local fields, phonons or spin–orbit coupling", "program": "dft", "known_error": "We have no test on magnets, and in our tests on 54 other crystals with direct gaps over 1.2 eV, it missed the refractive index measured below the gap by 3% on average."}, "notes": ["In a magnet one shift for all transitions is crude, and those within an ion's own shell, which colour many such crystals, are missing.", "The onsets share the error of HSE06's gap. In our tests on 44 magnetic insulators of 3d metals, HSE06 missed the measured gap, mostly an edge of absorption, by 0.7 eV on average, and was usually too wide.", "The remaining notes are on the crystal's structure and ground state.", "In our tests on five chlorides and bromides, the gap in r²SCAN with a U was up to 1.5 eV too narrow.", "r²SCAN+U+rVV10 can choose the wrong magnetic order, or give one to a crystal that really has none."], "structure": {"cell": {"a": 9.383, "c": 6.621}, "sites": [["K", "2a", 0, 0, 0], ["K", "4h", 0.1744, 0.6744, 0.5], ["Mn", "2d", 0, 0.5, 0], ["Cl", "2b", 0, 0, 0.5], ["Cl", "4g", 0.1713, 0.6713, 0], ["Cl", "8k", 0.3804, 0.8804, 0.2473]], "relaxed_in": "r²SCAN+U+rVV10 (U = 1.7 eV on Mn)", "starting_structure": "a calculated one from the Alexandria database"}, "values": {"refractive_index_at_long_wavelengths": 1.94, "electronic_permittivity": 3.76, "refractive_index_at_589_nm": 2.41, "refractive_index_at_589_nm_by_polarisation": {"across c": 2.4, "along c": 2.42}, "birefringence_at_long_wavelengths": 0.008, "birefringence_at_589_nm": 0.018, "abbe_number": null, "onset_of_direct_absorption_at_1_per_μm_eV": 2.12, "onset_above_band_gap_eV": 0.03, "onset_of_direct_absorption_at_10_per_μm_eV": 2.23, "direct_absorption_at_589_nm_per_μm": 0, "efficiency_of_an_ideal_solar_cell_0.5_μm_thick_by_direct_absorption_percent": 19.9}, "ground_state": {"method": "r²SCAN+U+rVV10", "program": "dft", "energy_above_hull_meV_per_atom": 57, "magnetic_order": "antiferromagnetic"}, "notes_on_the_results": {"notes": ["Every transition is moved up by 0.91 eV, which makes the least direct gap 2.11 eV, as in HSE06. The band gap in HSE06 is 2.08 eV, and without phonons nothing is absorbed between the two.", "The transition across r²SCAN+U+rVV10's least direct gap is forbidden or nearly so: its Kane energy 2|p|²/m is under 0.01 eV. The first transition at that point whose mean Kane energy is 1 eV or more lies 0.57 eV higher.", "Up to 9 eV, the mean ε₂, smoothed by 0.1 eV, has peaks of 1.4 at 2.3 eV, 4.3 at 2.8 eV, 3.9 at 5.3 eV and 1.4 at 7.4 eV.", "The mean index rises by 0.2699 from 656 to 486 nm, for an Abbe number of 5.3, which doesn't count, since the crystal absorbs at or near those wavelengths.", "Sunlight (AM1.5G) offers 12.8 mA/cm² above the band gap of 2.08 eV, of which a film 500 nm thick on a mirror, with no reflection at its front, absorbs 12.2. With only the radiative loss of a perfect absorber with that gap, a film's efficiency would be 19.9%."]}, "run_times": {"this_property": ["HSE06 single point with band energies (44 atoms, 4 k-points, bands at 3 k-points, spin-polarised): 69 s on 32 vCPUs (Intel Xeon).", "r²SCAN+U+rVV10 single point with independent-particle optics (44 atoms, 36 k-points, 18-point k-mesh for the optics, 410 bands, k·p interpolation between the k-points, spin-polarised): 1.7 min on 16 vCPUs (AMD EPYC).", "r²SCAN+U+rVV10 single point with independent-particle optics (44 atoms, 36 k-points, 1 k-point for the optics, 86 empty bands, spin-polarised): 67 s on 16 vCPUs (AMD EPYC).", "Together these used 82 vCPU-minutes."]}}